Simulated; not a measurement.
{"material": "amorphous SiO₂/largely crystalline HfO₂ with an oxide layer of 75% Pb and 25% Ce", "family": "dipole layers between amorphous silica and largely crystalline hafnia", "design": {"dopant": "Pb", "codopant": "Ce", "share": 25}, "added_cations_1e14_per_cm2": {"Ce": 1.81, "Pb": 5.44}, "method": "Learned potentials made this structure. NEP89 quenched the two films, and PET-MAD relaxed them, and then, with every mass set to 25 u, melted the middle of the stack at 5000 K, held it at 3200 K for 4.5 ps, cooled it to 1400 K in 9 ps and then to 100 K, and relaxed it. r²SCAN at 500 eV (PAW, Γ point, dipole correction) then relaxed it for up to 12 steps, towards 0.12 eV/Å. Atoms tagged 0 stayed where the potentials put them, and those tagged 2 moved as one body. The undoped stacks' and crystalline oxides' values were calculated beforehand in the DFT code, with the same PAW files. A threshold shift is the vacuum step of a blank, which is the same stack with a layer of HfO₂, less this stack's.", "check_against_measurements": "This method missed its check: for six elements, differences between mean shifts were 0.32 V off, where 0.25 was allowed and predicting no change gives 0.44. That supports a large change's direction, and not its size. The other quantities are unchecked. No measured shift was compared for Ce. No measured shift was compared for Pb.", "limits": "There is no silicon channel, gate metal or fixed charge, and the layer was put at the interface by hand. The potentials have no explicit long-range electrostatics. PET-MAD's energies favour large dipoles more than r²SCAN's do, so it probably exaggerates differences between layers. The slab's free faces can set its gap. The melt's height is fixed by an assumed volume for each oxide, which the added thickness mostly repeats.", "note": "This is one small glass. Its step scatters from glass to glass by 0.6 to 1.2 V, depending on the layer, so only the mean of many is a prediction. A state's shares are as the DFT code divides it among the atoms, and another division would give other shares.", "zero_of_the_shifts": "The blank only adds HfO₂ to HfO₂, which should shift nothing, yet its vacuum step lies 0.26 ± 0.05 V from that of the stack with no layer, for an unknown cause. So the zero of these shifts is unsure by about that much, and those from the blank were mostly more negative than the measured ones.", "threshold_shift_of_all_cells_V": {"mean": -0.707, "standard_error": 0.065, "cells": 122, "mean_from_the_stack_with_no_layer": -0.448}, "r2SCAN": {"vacuum_step_hafnia_less_silica_eV": 1.195, "slab_gap_eV": 1.302, "highest_filled_state_shares": {"O": 0.95, "Si": 0.0, "Hf": 0.05, "Pb": 0.0, "Ce": 0.0}, "lowest_empty_state_shares": {"O": 0.03, "Si": 0.0, "Hf": 0.0, "Pb": 0.0, "Ce": 0.96}, "threshold_shift_V": -2.211, "largest_force_left_eV_per_angstrom": 0.112, "dopants": {"Ce": {"effective_coordination_number": 4.57, "oxygen_bond_angstrom": 2.237, "share_of_its_oxygens_on_Si": 0.0, "share_of_its_oxygens_on_Hf": 1.0}, "Pb": {"effective_coordination_number": 2.78, "oxygen_bond_angstrom": 2.297, "share_of_its_oxygens_on_Si": 0.47, "share_of_its_oxygens_on_Hf": 0.6}}, "Si_O_Si_bridges": 43, "oxygens_on_one_Si": 10, "O_O_bonds": 0}, "structure_from_the_learned_potentials": {"cell_angstrom": [10.5, 10.5, 30.0], "elements": "O Si O O O Si Si Si Si O O Si O O O O Si O O O O O O Si O Si O O O O O Si O O O O Si O O Si O O Si O Si Si O O O Si Si Si Si O Si Si O Si O O O Si Si O O O O O O O O O O Hf O O O Hf Hf Hf O O O Hf O O O O Hf Hf Hf Hf O Hf Hf O O O O O Hf Hf O O O Hf Hf Hf O O O O O O O Hf O O O O O O O Hf O O Hf Hf Hf O O Hf O O O O Hf O O O O O O Hf O O Pb O O Pb Ce Pb O O Pb O Pb O Pb O Ce O", "tags": "100111011111110000011000110101110111101010111000010100011101000001110001222211122121211111112122112221212221222211121112211212122111221122112212111111111111111111", "positions_angstrom": [[5.03, 3.062, 16.602], [4.524, 10.298, 5.982], [1.972, 4.996, 6.528], [3.039, 10.444, 9.824], [2.099, 5.659, 10.815], [6.56, 4.048, 13.959], [3.104, 3.962, 7.098], [10.059, 7.878, 13.191], [5.908, 8.527, 11.14], [1.121, 8.652, 10.183], [8.782, 6.869, 12.818], [1.885, 9.926, 10.86], [5.421, 2.868, 14.002], [7.532, 2.93, 10.506], [4.598, 0.019, 7.62], [3.506, 0.895, 5.318], [0.924, 6.164, 6.993], [7.426, 4.479, 6.375], [9.435, 8.549, 8.692], [0.959, 7.252, 12.66], [5.616, 9.428, 12.407], [1.912, 10.171, 6.923], [0.801, 6.593, 8.562], [9.848, 1.529, 6.326], [9.742, 9.25, 12.294], [8.292, 6.793, 11.254], [3.828, 8.836, 5.758], [8.715, 1.173, 12.221], [4.62, 3.964, 6.431], [1.426, 4.719, 13.284], [4.443, 4.602, 11.076], [0.054, 7.67, 9.486], [3.237, 8.404, 8.276], [7.478, 8.144, 10.916], [5.902, 5.342, 13.192], [3.449, 6.329, 12.935], [5.246, 1.998, 15.389], [7.57, 10.186, 7.575], [10.011, 3.249, 11.49], [2.565, 8.672, 6.802], [0.595, 0.557, 10.936], [9.697, 3.078, 6.732], [8.497, 2.757, 11.825], [5.178, 7.079, 11.235], [4.782, 5.814, 12.132], [2.15, 1.126, 6.201], [9.974, 0.565, 7.639], [9.91, 5.659, 6.609], [6.497, 2.114, 6.962], [3.068, 4.482, 10.201], [7.138, 0.727, 6.391], [9.546, 0.058, 11.396], [8.919, 4.444, 7.08], [8.658, 4.427, 8.699], [4.135, 9.626, 8.904], [7.336, 4.299, 9.653], [5.418, 9.19, 9.733], [1.911, 5.975, 12.438], [6.092, 4.233, 8.577], [2.423, 9.808, 12.332], [2.488, 2.455, 7.097], [8.942, 10.105, 8.457], [6.124, 3.7, 7.034], [1.508, 7.546, 6.319], [8.492, 1.073, 5.546], [7.418, 5.512, 10.729], [8.767, 0.132, 9.968], [9.698, 6.754, 10.48], [3.309, 4.565, 8.563], [6.03, 0.002, 5.446], [0.724, 1.404, 5.469], [2.342, 3.072, 10.594], [3.55, 2.792, 22.864], [5.3, 3.908, 23.145], [0.053, 5.318, 22.663], [5.293, 5.279, 24.614], [1.545, 6.324, 19.856], [8.619, 8.097, 19.252], [7.211, 5.326, 20.38], [7.053, 1.325, 24.254], [7.05, 0.069, 22.673], [8.986, 9.062, 21.031], [1.799, 0.029, 24.626], [3.328, 10.334, 16.984], [7.047, 8.042, 22.855], [5.057, 9.46, 20.96], [1.761, 9.336, 21.112], [2.917, 1.634, 17.744], [0.051, 9.131, 16.637], [3.279, 0.159, 20.556], [0.11, 4.992, 20.506], [4.328, 2.744, 18.545], [3.538, 5.319, 22.663], [7.205, 10.422, 17.294], [8.804, 3.907, 23.148], [8.797, 5.282, 24.615], [10.119, 9.631, 18.66], [5.345, 4.49, 20.88], [8.805, 0.03, 24.625], [5.3, 0.03, 24.628], [5.298, 9.16, 23.155], [3.434, 5.456, 20.472], [3.547, 0.068, 22.671], [7.144, 9.955, 19.312], [0.052, 2.792, 22.866], [3.544, 6.57, 24.249], [1.8, 3.91, 23.151], [0.053, 10.313, 20.577], [0.052, 0.07, 22.667], [0.046, 8.044, 22.858], [5.304, 2.472, 24.674], [1.792, 7.722, 24.678], [8.728, 4.054, 21.041], [6.823, 7.275, 20.013], [7.246, 8.242, 17.637], [3.551, 1.323, 24.254], [9.158, 1.338, 20.503], [9.163, 6.351, 20.027], [8.506, 1.45, 17.932], [1.803, 2.472, 24.682], [5.298, 7.72, 24.676], [9.803, 7.384, 17.465], [6.27, 1.982, 18.494], [7.045, 6.573, 24.244], [0.321, 4.092, 18.695], [7.043, 5.318, 22.659], [5.357, 8.538, 19.18], [8.798, 9.16, 23.151], [0.052, 1.321, 24.255], [2.037, 8.924, 16.456], [4.236, 6.966, 19.47], [7.442, 3.184, 17.151], [7.054, 2.793, 22.861], [8.794, 7.722, 24.675], [3.48, 9.618, 18.882], [1.863, 4.114, 21.118], [1.796, 9.16, 23.152], [3.546, 8.043, 22.864], [3.371, 4.443, 18.751], [4.508, 1.72, 20.293], [1.797, 5.28, 24.625], [8.801, 2.473, 24.681], [8.674, 9.912, 16.029], [0.046, 6.574, 24.248], [9.4, 3.165, 16.462], [6.76, 1.42, 15.781], [9.391, 1.413, 15.027], [4.12, 0.842, 15.238], [7.271, 4.606, 18.503], [1.526, 2.669, 12.82], [0.179, 2.027, 18.153], [0.42, 2.64, 9.524], [1.455, 1.14, 19.91], [10.137, 8.149, 14.752], [1.62, 5.846, 17.711], [5.256, 9.748, 17.193], [8.118, 6.923, 16.004], [7.114, 4.384, 15.418], [3.924, 9.134, 13.775], [7.828, 3.499, 13.07], [7.125, 1.266, 20.478], [0.566, 0.693, 16.46]]}, "structure_after_r2SCAN": {"cell_angstrom": [10.5, 10.5, 30.0], "elements": "O Si O O O Si Si Si Si O O Si O O O O Si O O O O O O Si O Si O O O O O Si O O O O Si O O Si O O Si O Si Si O O O Si Si Si Si O Si Si O Si O O O Si Si O O O O O O O O O O Hf O O O Hf Hf Hf O O O Hf O O O O Hf Hf Hf Hf O Hf Hf O O O O O Hf Hf O O O Hf Hf Hf O O O O O O O Hf O O O O O O O Hf O O Hf Hf Hf O O Hf O O O O Hf O O O O O O Hf O O Pb O O Pb Ce Pb O O Pb O Pb O Pb O Ce O", "tags": "100111011111110000011000110101110111101010111000010100011101000001110001222211122121211111112122112221212221222211121112211212122111221122112212111111111111111111", "positions_angstrom": [[4.656, 3.091, 16.548], [4.524, 10.298, 5.982], [1.972, 4.996, 6.528], [3.017, 10.439, 9.804], [2.021, 5.638, 10.822], [6.345, 4.011, 13.94], [3.104, 3.962, 7.098], [9.968, 7.864, 13.206], [5.894, 8.588, 11.171], [1.111, 8.65, 10.187], [8.707, 6.858, 12.792], [1.873, 9.931, 10.863], [5.112, 2.92, 13.94], [7.512, 2.934, 10.504], [4.598, 0.019, 7.62], [3.506, 0.895, 5.318], [0.924, 6.164, 6.993], [7.426, 4.479, 6.375], [9.435, 8.549, 8.692], [0.868, 7.21, 12.698], [5.643, 9.522, 12.418], [1.912, 10.171, 6.923], [0.801, 6.593, 8.562], [9.848, 1.529, 6.326], [9.718, 9.226, 12.265], [8.251, 6.805, 11.232], [3.828, 8.836, 5.758], [8.653, 1.142, 12.212], [4.62, 3.964, 6.431], [1.378, 4.67, 13.284], [4.41, 4.679, 11.034], [0.047, 7.665, 9.496], [3.237, 8.404, 8.276], [7.445, 8.159, 10.893], [5.832, 5.351, 13.156], [3.367, 6.319, 12.934], [4.865, 2.042, 15.326], [7.57, 10.186, 7.575], [9.922, 3.256, 11.605], [2.565, 8.672, 6.802], [0.58, 0.561, 10.958], [9.697, 3.078, 6.732], [8.406, 2.732, 11.875], [5.12, 7.169, 11.306], [4.709, 5.863, 12.128], [2.15, 1.126, 6.201], [9.974, 0.565, 7.639], [9.91, 5.659, 6.609], [6.497, 2.114, 6.962], [3.025, 4.491, 10.203], [7.138, 0.727, 6.391], [9.527, 0.053, 11.403], [8.919, 4.444, 7.08], [8.658, 4.427, 8.699], [4.135, 9.626, 8.904], [7.328, 4.301, 9.654], [5.41, 9.213, 9.743], [1.836, 5.947, 12.456], [6.092, 4.233, 8.577], [2.429, 9.811, 12.324], [2.488, 2.455, 7.097], [8.942, 10.105, 8.457], [6.124, 3.7, 7.034], [1.508, 7.546, 6.319], [8.492, 1.073, 5.546], [7.373, 5.533, 10.696], [8.774, 0.143, 9.958], [9.663, 6.747, 10.459], [3.309, 4.565, 8.563], [6.03, 0.002, 5.446], [0.724, 1.404, 5.469], [2.328, 3.073, 10.609], [3.053, 2.822, 22.84], [4.804, 3.939, 23.121], [-0.443, 5.349, 22.639], [4.797, 5.31, 24.59], [1.058, 6.338, 19.812], [8.127, 8.096, 19.22], [6.721, 5.33, 20.375], [6.556, 1.356, 24.231], [6.554, 0.099, 22.649], [8.452, 9.135, 20.988], [1.302, 0.06, 24.603], [2.855, 10.378, 16.955], [6.551, 8.073, 22.832], [4.588, 9.482, 20.914], [1.302, 9.356, 21.079], [2.532, 1.702, 17.713], [-0.31, 9.092, 16.676], [2.826, 0.185, 20.539], [-0.382, 5.036, 20.506], [3.939, 2.784, 18.521], [3.042, 5.35, 22.64], [6.748, 10.379, 17.197], [8.307, 3.938, 23.124], [8.3, 5.312, 24.591], [9.697, 9.567, 18.663], [4.851, 4.5, 20.83], [8.309, 0.06, 24.601], [4.804, 0.06, 24.604], [4.801, 9.19, 23.131], [2.937, 5.461, 20.452], [3.05, 0.098, 22.647], [6.651, 9.928, 19.213], [-0.444, 2.823, 22.842], [3.047, 6.601, 24.225], [1.304, 3.94, 23.128], [-0.412, 10.293, 20.565], [-0.445, 0.1, 22.643], [-0.45, 8.074, 22.835], [4.807, 2.503, 24.65], [1.296, 7.753, 24.654], [8.242, 4.074, 21.02], [6.33, 7.277, 19.949], [6.77, 8.218, 17.558], [3.055, 1.353, 24.231], [8.744, 1.366, 20.334], [8.666, 6.392, 20.039], [8.08, 1.367, 17.785], [1.306, 2.502, 24.658], [4.802, 7.75, 24.653], [9.333, 7.348, 17.427], [5.861, 1.929, 18.447], [6.549, 6.603, 24.22], [-0.195, 4.103, 18.707], [6.546, 5.349, 22.635], [4.858, 8.528, 19.147], [8.302, 9.191, 23.127], [-0.444, 1.352, 24.231], [1.668, 8.862, 16.479], [3.722, 6.992, 19.457], [7.057, 3.15, 17.139], [6.558, 2.824, 22.837], [8.297, 7.753, 24.652], [3.052, 9.687, 18.827], [1.368, 4.139, 21.088], [1.3, 9.191, 23.128], [3.049, 8.073, 22.841], [2.909, 4.447, 18.721], [4.068, 1.739, 20.251], [1.3, 5.311, 24.601], [8.305, 2.503, 24.658], [8.3, 9.827, 15.994], [-0.45, 6.605, 24.224], [9.05, 3.139, 16.481], [6.334, 1.389, 15.702], [9.112, 1.36, 15.093], [3.684, 0.934, 15.114], [6.816, 4.522, 18.518], [1.606, 2.61, 12.926], [-0.281, 2.037, 18.218], [0.341, 2.709, 9.65], [0.997, 1.133, 19.877], [9.952, 8.167, 14.748], [1.127, 5.801, 17.679], [4.779, 9.771, 17.039], [7.711, 7.028, 15.907], [6.828, 4.35, 15.414], [3.946, 9.252, 13.828], [7.619, 3.392, 13.095], [6.676, 1.19, 20.44], [0.261, 0.627, 16.515]]}, "run_times": ["melt and quench of 2 cells with the learned potential PET-MAD, 64 runs (162 atoms): 2,190 to 7,304 s each on 4 vCPUs (AMD EPYC, Intel Xeon).", "r²SCAN relaxation, 128 runs (162 atoms): 320 to 14,587 s each on 16 vCPUs (AMD EPYC, Intel Xeon).", "HSE06 single point, 3 runs (162 atoms): 591 to 923 s each on 16 vCPUs (AMD EPYC)."]}